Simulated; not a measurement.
{"formula": "Hf3Co8Zn", "space_group": "R3m", "property": "orbital make-up of the electronic states", "method": {"name": "r²SCAN, with Löwdin's projections of the states", "program": "our DFT code", "known_error": "In our tests on 61 crystals, our DFT code and VASP agreed within 0.05 eV on a centre and 1 point on a share nine times in ten, but another choice of orbitals often changes a share by 10 to 60% of itself, and typically moves a centre by 0.1 eV, or by 0.3 for an early metal's d and 0.7 for a metal's p."}, "notes": ["Our DFT code projects the states on free atoms' orbitals, made orthogonal by Löwdin's method, and our own script averages over energy, so counts and shares are approximate.", "A shell's centre is the mean energy of the middle 80% of its filled states, over all its element's atoms, and its marks are the means around their 10% and 90% points. Its count includes its share of the bonds, so a formally empty shell has one too.", "In our tests against measurement (in arXiv:1505.05245 and arXiv:2007.11150), r²SCAN put the d states of Zn and Cd 1.6 to 3.2 eV too high.", "Energies are from the Fermi level, and states are counted down to −12 eV, or −17 for Hf 5d and Zn 3d. A shell may have gaps between its marks, so its centre is a mean and needn't be a level. Weight in a distant band can pull a mark far out, and the centre too.", "Densities of states are of both spins, and are converged to about 5%, except beside narrow peaks and in dips. Those at the Fermi level are averaged over about 0.1 eV, so beside a steep edge they take in its tail.", "The rest of the states lies in shells that aren't named, such as most elements' outer s, or in no orbital, as between the atoms. Most metals' empty p shells aren't projected on, so their neighbours' counts and shares take in part of that weight.", "These states are calculated without spin–orbit coupling, which would split Hf 5d.", "The remaining notes are on the crystal's structure and ground state.", "r²SCAN puts the magnetic metals Cr, Fe and Co too low in energy beside many of their compounds, so one that has been made can seem unstable, most of all where that element is among its competing phases.", "r²SCAN can give a metal moments that are too large, or that the real one lacks, and can choose the wrong order."], "values": {"filled_shells": {"Hf 5d": {"electrons_per_atom": 3.3, "centre_eV": -2.82, "lower_mark_eV": -5.2, "upper_mark_eV": -0.7}, "Co 3d": {"electrons_per_atom": 7.8, "centre_eV": -2.54, "lower_mark_eV": -4.3, "upper_mark_eV": -0.8}, "Zn 3d": {"electrons_per_atom": 9.9, "centre_eV": -7.45, "lower_mark_eV": -7.5, "upper_mark_eV": -7.2}}, "states_at_the_fermi_level_per_eV_per_atom": 0.97, "mean_states_per_eV_per_atom_in_ranges_from_the_fermi_level": {"−1.5 to 0 eV": 0.89, "−0.3 to 0 eV": 0.99, "0 to 0.3 eV": 0.67, "0 to 1.5 eV": 0.95}, "shares_at_the_fermi_level_percent": {"Co 3d": 76, "Hf 5d": 13, "the rest": 11}, "states_at_the_fermi_level_per_eV_per_atom_of_its_element": {"Hf 5d": 0.5, "Co 3d": 1.11, "Zn 3d": 0.012}}, "structure": {"cell": {"a": 4.819, "c": 23.647}, "sites": [["Hf", "3a", 0, 0, 0], ["Hf", "3a", 0, 0, 0.128], ["Hf", "3a", 0, 0, 0.5112], ["Co", "3a", 0, 0, 0.3173], ["Co", "3a", 0, 0, 0.817], ["Co", "9b", 0.1663, 0.8337, 0.4], ["Co", "9b", 0.166, 0.834, 0.9005], ["Zn", "3a", 0, 0, 0.6328]], "relaxed_in": "r²SCAN", "starting_structure": "a calculated one from the Alexandria database"}, "ground_state": {"method": "r²SCAN", "program": "our DFT code", "energy_above_hull_meV_per_atom": 9, "magnetic_order": "ferromagnetic"}, "notes_on_the_results": {"notes": ["Within 1.5 eV of the Fermi level the density of states, per eV and atom and averaged over about 0.1 eV, is highest (1.41) at +0.95 eV. It stays above half of that from +0.48 to +1.28 eV. Within 1.5 eV of the Fermi level it is lowest (0.39) at +0.30 eV."]}, "run_times": {"this_property": ["Our DFT code, r²SCAN single point with density of states (12 atoms, 9×9×9 k-mesh, 16×16×16 k-mesh for the density of states, spin-polarised): 4.4 min on 16 vCPUs (AMD EPYC)."]}}